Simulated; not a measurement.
{"formula": "V8Ga2Al", "space_group": "C2/m", "property": "plasma frequency and Fermi velocity", "method": {"name": "r²SCAN", "program": "The DFT code and BoltzTraP2 26.3.1", "known_error": "In our tests on 28 metals, its plasma frequencies missed the measured ones by 13% in the median and were mostly too high, most of all in the magnets Fe and FeSn, at 1.7 and 2.6 times the measured."}, "notes": ["BoltzTraP2 interpolated the bands from 1392 irreducible k-points. The sums over the Fermi surface are at 300 K, without spin–orbit coupling. The plasma frequency is Drude's, unscreened. All electrons are taken to have one mean free path λ, which isn't calculated. Correlations that make electrons heavier are left out.", "These are the figures of the magnetic order that is given, and can change much with that order.", "The remaining notes are on the crystal's structure and ground state.", "r²SCAN can give a metal moments that are too large, or that the real one lacks, and can choose the wrong order."], "values": {"plasma_frequency_eV": 1.35, "rms_fermi_velocity_1e5_m_per_s": 1.38, "resistivity_times_mean_free_path_1e-16_ohm_m2": 39.5, "lowest_plasma_frequency_eV": 1.03, "highest_plasma_frequency_eV": 1.5, "resistivity_times_mean_free_path_along_best_axis_1e-16_ohm_m2": 32.1, "resistivity_times_mean_free_path_along_worst_axis_1e-16_ohm_m2": 62.8}, "structure": {"cell": {"a": 12.581, "b": 4.266, "c": 6.546, "beta": 119.4}, "sites": [["V", "4i", 0.0927, 0, 0.4525], ["V", "4i", 0.1792, 0, 0.8916], ["V", "4i", 0.3581, 0, 0.8139], ["V", "4i", 0.4641, 0, 0.2659], ["Ga", "4i", 0.2832, 0, 0.35], ["Al", "2a", 0, 0, 0]], "relaxed_in": "r²SCAN", "starting_structure": "a calculated one from the Alexandria database"}, "ground_state": {"method": "r²SCAN", "program": "dft", "energy_above_hull_meV_per_atom": 63, "magnetic_order": "antiferromagnetic"}, "notes_on_the_results": {"notes": ["The plasma frequency is 1.50 eV at 3° from c, 1.48 along b and 1.03 at 3° from the normal to the bc plane, with a root mean square of 1.35. On their own k-mesh, these sums have 0.51 states per eV and atom at the Fermi level.", "The resistivity times λ is 32.1 × 10⁻¹⁶ Ω m² at 2° from c, 34.7 along b and 62.8 at 2° from the normal to the bc plane, with a harmonic mean of 39.5."]}, "run_times": {"this_property": ["r²SCAN single point with band energies, 11 runs (22 atoms, 324 k-points, spin-polarised): from 63 s (bands at 72 k-points) to 2.8 min (bands at 320 k-points) on 16 vCPUs (AMD EPYC), summing to 20 min.", "BoltzTraP2, band interpolation and Boltzmann transport, 4 runs (22 atoms, 24 bands): from 5 s (72 irreducible k-points) to 15 s (1,392 irreducible k-points) on 4 vCPUs (AMD EPYC), summing to 32 s.", "Together these used 5.4 vCPU-hours."]}}